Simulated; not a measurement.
{"material": "amorphous SiO₂/largely crystalline HfO₂ with an oxide layer of 75% Lu and 25% V", "family": "dipole layers between amorphous silica and largely crystalline hafnia", "design": {"dopant": "Lu", "codopant": "V", "share": 25}, "added_cations_1e14_per_cm2": {"Lu": 5.44, "V": 1.81}, "method": "Learned potentials made this structure. NEP89 quenched the two films, and PET-MAD relaxed them, and then, with every mass set to 25 u, melted the middle of the stack at 5000 K, held it at 3200 K for 4.5 ps, cooled it to 1400 K in 9 ps and then to 100 K, and relaxed it. r²SCAN at 500 eV (PAW, Γ point, dipole correction) then relaxed it for up to 12 steps, towards 0.12 eV/Å. Atoms tagged 0 stayed where the potentials put them, and those tagged 2 moved as one body. The undoped stacks' and crystalline oxides' values were calculated beforehand in the DFT code, with the same PAW files. A threshold shift is the vacuum step of a blank, which is the same stack with a layer of HfO₂, less this stack's.", "check_against_measurements": "This method missed its check: for six elements, differences between mean shifts were 0.32 V off, where 0.25 was allowed and predicting no change gives 0.44. That supports a large change's direction, and not its size. The other quantities are unchecked. No measured shift was compared for Lu. No measured shift was compared for V.", "limits": "There is no silicon channel, gate metal or fixed charge, and the layer was put at the interface by hand. The potentials have no explicit long-range electrostatics. PET-MAD's energies favour large dipoles more than r²SCAN's do, so it probably exaggerates differences between layers. The slab's free faces can set its gap. The melt's height is fixed by an assumed volume for each oxide, which the added thickness mostly repeats.", "note": "This is one small glass. Its step scatters from glass to glass by 0.6 to 1.2 V, depending on the layer, so only the mean of many is a prediction. A state's shares are as the DFT code divides it among the atoms, and another division would give other shares.", "zero_of_the_shifts": "The blank only adds HfO₂ to HfO₂, which should shift nothing, yet its vacuum step lies 0.26 ± 0.05 V from that of the stack with no layer, for an unknown cause. So the zero of these shifts is unsure by about that much, and those from the blank were mostly more negative than the measured ones. This layer's mean shift is negative from the blank and positive from the stack with no layer, so the calculation doesn't show which way it moves a threshold.", "threshold_shift_of_all_cells_V": {"mean": -0.107, "standard_error": 0.081, "cells": 127, "mean_from_the_stack_with_no_layer": 0.166}, "r2SCAN": {"vacuum_step_hafnia_less_silica_eV": -1.158, "slab_gap_eV": 2.667, "highest_filled_state_shares": {"O": 0.87, "Si": 0.0, "Hf": 0.02, "Lu": 0.1, "V": 0.0}, "lowest_empty_state_shares": {"O": 0.25, "Si": 0.0, "Hf": 0.01, "Lu": 0.02, "V": 0.72}, "threshold_shift_V": -0.342, "largest_force_left_eV_per_angstrom": 0.119, "dopants": {"Lu": {"effective_coordination_number": 4.82, "oxygen_bond_angstrom": 2.196, "share_of_its_oxygens_on_Si": 0.3, "share_of_its_oxygens_on_Hf": 0.52}, "V": {"effective_coordination_number": 4.11, "oxygen_bond_angstrom": 1.757, "share_of_its_oxygens_on_Si": 0.3, "share_of_its_oxygens_on_Hf": 0.5}}, "Si_O_Si_bridges": 42, "oxygens_on_one_Si": 12, "O_O_bonds": 0}, "structure_from_the_learned_potentials": {"cell_angstrom": [10.5, 10.5, 29.0], "elements": "O Si O O O O Si O O O Si O O O Si O O Si O Si O Si O O O Si O Si Si O Si Si O O O O Si O O O O O Si O O O O O Si Si Si Si O O O O O O O O Si O O Si Si Si O O Si O Si O O Hf O Hf Hf Hf Hf O Hf O Hf Hf O O Hf O Hf O Hf O Hf O O Hf O O O Hf O Hf O O O O O O O O O O Hf O O O O O O O O O O O Hf Hf Hf O Hf O O Hf O O O O Hf O Hf O Hf O O O Lu V O O O O O Lu Lu O O V Lu Lu O O O O Lu O O O", "tags": "0101000010011010010001010111010000100011110111101101010110111110100100111122112212211212121122221111122122211221212221111222122111121211122221211111111111111111111111", "positions_angstrom": [[2.121, 7.28, 5.036], [6.667, 8.824, 9.735], [10.264, 1.556, 7.771], [3.718, 7.215, 19.769], [2.691, 8.242, 7.525], [8.355, 8.876, 6.591], [4.831, 10.38, 5.92], [0.05, 10.174, 5.81], [4.63, 10.37, 16.222], [6.27, 8.581, 8.158], [0.687, 0.964, 6.547], [3.041, 7.706, 11.838], [1.53, 2.39, 9.548], [10.127, 7.461, 5.407], [1.746, 8.408, 11.138], [0.096, 8.623, 7.823], [5.405, 4.219, 6.186], [4.998, 4.819, 9.881], [1.073, 3.748, 7.376], [0.381, 2.865, 8.53], [3.674, 9.359, 5.341], [9.983, 4.461, 10.746], [3.021, 3.514, 5.513], [8.104, 8.11, 10.234], [0.8, 4.905, 5.052], [9.561, 4.739, 16.489], [4.75, 3.054, 14.382], [3.612, 4.141, 14.562], [0.868, 6.426, 5.62], [3.574, 3.98, 10.105], [1.425, 3.586, 5.8], [3.498, 0.993, 8.142], [4.831, 1.484, 5.446], [4.603, 10.494, 7.512], [6.778, 10.409, 10.154], [6.742, 6.724, 6.429], [9.913, 8.779, 6.361], [4.023, 2.496, 7.744], [3.588, 0.775, 9.707], [1.027, 4.166, 11.302], [4.781, 0.32, 11.931], [6.303, 3.931, 10.318], [6.857, 8.356, 6.673], [4.834, 5.921, 11.023], [1.402, 6.973, 14.905], [9.837, 3.819, 9.268], [2.657, 2.057, 11.81], [1.055, 6.288, 7.238], [4.652, 7.376, 11.66], [7.165, 3.556, 11.672], [1.317, 7.613, 8.128], [9.248, 7.472, 11.25], [0.813, 2.128, 5.398], [0.144, 8.376, 11.605], [2.126, 0.716, 7.29], [2.137, 9.998, 11.391], [0.475, 9.281, 16.288], [6.137, 9.443, 5.676], [6.957, 1.946, 11.912], [1.612, 7.626, 9.712], [3.328, 0.616, 11.274], [8.812, 3.722, 11.56], [6.021, 0.953, 14.472], [5.452, 5.758, 6.799], [6.433, 0.425, 11.671], [3.242, 7.932, 6.008], [4.287, 6.706, 6.192], [5.342, 8.34, 10.539], [4.372, 2.923, 6.201], [5.309, 5.519, 8.406], [2.265, 3.246, 10.713], [9.743, 6.053, 10.647], [2.008, 1.882, 18.509], [7.252, 6.063, 17.68], [2.451, 3.377, 21.943], [4.201, 4.791, 22.429], [2.101, 3.248, 16.8], [2.381, 8.692, 19.82], [4.2, 10.038, 22.442], [5.955, 5.903, 22.148], [2.589, 3.229, 19.902], [9.45, 3.374, 21.947], [0.7, 4.789, 22.429], [4.084, 5.921, 18.349], [0.93, 1.591, 16.205], [2.45, 0.651, 22.146], [9.304, 3.417, 19.701], [4.2, 8.665, 23.914], [4.14, 0.562, 18.199], [7.697, 3.416, 23.901], [0.657, 7.44, 16.853], [4.191, 4.598, 20.339], [9.452, 2.123, 23.531], [2.45, 8.625, 21.959], [4.197, 3.419, 23.9], [0.702, 10.037, 22.442], [0.687, 9.819, 20.332], [5.623, 7.252, 17.98], [0.659, 7.66, 18.902], [7.902, 0.667, 18.376], [5.82, 4.698, 18.278], [7.703, 4.789, 22.432], [0.7, 6.223, 23.96], [4.078, 9.866, 20.185], [4.201, 0.98, 23.959], [5.948, 3.379, 21.945], [5.948, 8.626, 21.959], [6.013, 10.342, 18.417], [7.808, 9.812, 20.311], [0.701, 0.979, 23.961], [0.704, 3.418, 23.899], [0.635, 4.59, 16.735], [2.451, 7.37, 23.538], [3.915, 2.128, 16.723], [7.706, 6.223, 23.962], [9.45, 0.646, 22.151], [5.953, 0.652, 22.148], [4.438, 2.13, 19.517], [3.188, 0.68, 14.206], [2.664, 4.423, 18.367], [0.668, 4.081, 20.241], [9.452, 5.901, 22.144], [9.449, 8.623, 21.957], [4.201, 6.224, 23.958], [5.969, 3.48, 19.863], [7.699, 10.037, 22.444], [5.951, 2.127, 23.529], [8.669, 7.342, 12.745], [0.63, 0.335, 17.757], [9.375, 9.76, 18.191], [2.163, 3.329, 14.626], [2.452, 2.128, 23.528], [3.935, 7.958, 14.999], [2.45, 5.903, 22.144], [9.832, 1.72, 18.729], [7.865, 1.343, 16.575], [9.429, 8.581, 19.817], [7.701, 0.978, 23.964], [9.452, 7.369, 23.538], [0.701, 8.664, 23.914], [5.953, 7.372, 23.54], [8.765, 4.4, 17.916], [7.696, 8.663, 23.915], [9.375, 6.409, 16.54], [7.093, 6.284, 13.921], [4.466, 1.308, 15.161], [7.161, 9.943, 12.727], [9.009, 3.939, 15.22], [9.61, 0.868, 13.943], [6.831, 4.397, 12.972], [5.516, 7.522, 13.011], [1.177, 1.485, 14.142], [8.882, 9.289, 13.823], [7.702, 4.603, 20.359], [3.543, 5.544, 13.772], [3.013, 6.634, 15.235], [5.98, 8.582, 19.69], [7.996, 2.143, 14.71], [6.776, 5.786, 15.857], [2.686, 6.92, 17.088], [7.456, 8.435, 14.986], [7.482, 2.188, 19.613], [5.656, 9.235, 14.479], [3.573, 4.84, 16.074], [7.987, 7.371, 19.174], [2.453, 9.86, 18.137]]}, "structure_after_r2SCAN": {"cell_angstrom": [10.5, 10.5, 29.0], "elements": "O Si O O O O Si O O O Si O O O Si O O Si O Si O Si O O O Si O Si Si O Si Si O O O O Si O O O O O Si O O O O O Si Si Si Si O O O O O O O O Si O O Si Si Si O O Si O Si O O Hf O Hf Hf Hf Hf O Hf O Hf Hf O O Hf O Hf O Hf O Hf O O Hf O O O Hf O Hf O O O O O O O O O O Hf O O O O O O O O O O O Hf Hf Hf O Hf O O Hf O O O O Hf O Hf O Hf O O O Lu V O O O O O Lu Lu O O V Lu Lu O O O O Lu O O O", "tags": "0101000010011010010001010111010000100011110111101101010110111110100100111122112212211212121122221111122122211221212221111222122111121211122221211111111111111111111111", "positions_angstrom": [[2.121, 7.28, 5.036], [6.587, 8.781, 9.772], [10.264, 1.556, 7.771], [2.678, 7.131, 19.611], [2.691, 8.242, 7.525], [8.355, 8.876, 6.591], [4.831, 10.38, 5.92], [0.05, 10.174, 5.81], [3.758, 10.278, 16.094], [6.27, 8.581, 8.158], [0.687, 0.964, 6.547], [2.938, 7.722, 11.809], [1.479, 2.357, 9.555], [10.127, 7.461, 5.407], [1.616, 8.363, 11.111], [0.096, 8.623, 7.823], [5.405, 4.219, 6.186], [4.886, 4.786, 9.843], [1.073, 3.748, 7.376], [0.381, 2.865, 8.53], [3.674, 9.359, 5.341], [9.816, 4.387, 10.763], [3.021, 3.514, 5.513], [8.003, 8.079, 10.311], [0.8, 4.905, 5.052], [8.763, 4.73, 16.334], [4.069, 3.013, 14.337], [2.943, 4.114, 14.479], [0.868, 6.426, 5.62], [3.416, 4.023, 10.035], [1.425, 3.586, 5.8], [3.498, 0.993, 8.142], [4.831, 1.484, 5.446], [4.603, 10.494, 7.512], [6.64, 10.355, 10.258], [6.742, 6.724, 6.429], [9.913, 8.779, 6.361], [4.023, 2.496, 7.744], [3.547, 0.763, 9.695], [0.864, 4.094, 11.323], [4.515, 0.168, 11.943], [6.138, 3.815, 10.25], [6.857, 8.356, 6.673], [4.727, 5.856, 11.011], [0.709, 7.017, 14.673], [9.822, 3.854, 9.23], [2.58, 2.062, 11.754], [1.055, 6.288, 7.238], [4.525, 7.311, 11.637], [6.974, 3.467, 11.615], [1.317, 7.613, 8.128], [9.093, 7.453, 11.402], [0.813, 2.128, 5.398], [0.045, 8.26, 11.593], [2.126, 0.716, 7.29], [1.926, 9.979, 11.24], [-0.543, 9.236, 15.966], [6.137, 9.443, 5.676], [6.634, 1.888, 12.012], [1.547, 7.539, 9.704], [3.127, 0.586, 11.231], [8.629, 3.51, 11.447], [5.258, 0.87, 14.421], [5.452, 5.758, 6.799], [6.162, 0.327, 11.752], [3.242, 7.932, 6.008], [4.287, 6.706, 6.192], [5.254, 8.25, 10.522], [4.372, 2.923, 6.201], [5.309, 5.519, 8.406], [2.16, 3.26, 10.713], [9.469, 5.955, 10.869], [1.081, 1.825, 18.34], [6.297, 5.938, 17.642], [1.48, 3.303, 21.775], [3.23, 4.718, 22.261], [1.298, 3.203, 16.624], [1.413, 8.641, 19.635], [3.23, 9.965, 22.275], [4.984, 5.83, 21.981], [1.633, 3.173, 19.74], [8.479, 3.3, 21.779], [-0.27, 4.715, 22.261], [3.139, 5.859, 18.204], [0.148, 1.558, 15.993], [1.48, 0.578, 21.979], [8.36, 3.388, 19.54], [3.229, 8.591, 23.746], [3.199, 0.489, 18.038], [6.726, 3.342, 23.734], [-0.136, 7.409, 16.595], [3.238, 4.527, 20.183], [8.481, 2.049, 23.363], [1.479, 8.551, 21.791], [3.226, 3.346, 23.732], [-0.269, 9.963, 22.275], [-0.267, 9.743, 20.182], [4.697, 7.164, 17.916], [-0.266, 7.628, 18.642], [6.999, 0.61, 18.181], [4.853, 4.584, 18.121], [6.732, 4.715, 22.264], [-0.271, 6.149, 23.792], [3.116, 9.794, 19.983], [3.23, 0.906, 23.791], [4.977, 3.305, 21.777], [4.977, 8.553, 21.791], [5.1, 10.325, 18.266], [6.882, 9.758, 20.128], [-0.27, 0.905, 23.793], [-0.267, 3.344, 23.732], [-0.17, 4.542, 16.542], [1.48, 7.296, 23.37], [3.088, 2.055, 16.599], [6.735, 6.149, 23.795], [8.48, 0.572, 21.984], [4.982, 0.578, 21.981], [3.473, 2.054, 19.374], [2.444, 0.649, 14.015], [1.733, 4.365, 18.217], [-0.283, 4.042, 20.081], [8.481, 5.828, 21.977], [8.478, 8.549, 21.79], [3.23, 6.15, 23.79], [4.997, 3.38, 19.707], [6.728, 9.963, 22.277], [4.98, 2.053, 23.362], [8.472, 7.456, 12.894], [-0.3, 0.366, 17.547], [8.495, 9.738, 18.028], [1.471, 3.325, 14.481], [1.481, 2.054, 23.36], [3.3, 7.898, 14.833], [1.479, 5.83, 21.976], [8.927, 1.708, 18.563], [7.149, 1.202, 16.356], [8.509, 8.536, 19.629], [6.73, 0.904, 23.796], [8.482, 7.296, 23.37], [-0.27, 8.591, 23.746], [4.982, 7.298, 23.372], [7.967, 4.458, 17.77], [6.725, 8.59, 23.748], [8.638, 6.378, 16.157], [6.889, 6.198, 14.052], [3.694, 1.208, 15.04], [6.764, 9.908, 12.912], [8.155, 3.938, 15.094], [8.945, 0.928, 13.853], [6.636, 4.36, 12.879], [5.29, 7.396, 13.045], [0.471, 1.523, 13.93], [8.467, 9.289, 14.19], [6.729, 4.558, 20.168], [2.866, 5.499, 13.657], [2.307, 6.622, 15.051], [5.055, 8.566, 19.53], [7.213, 2.109, 14.482], [5.944, 5.744, 15.796], [1.865, 6.914, 16.896], [6.893, 8.383, 15.143], [6.551, 2.165, 19.364], [5.134, 9.125, 14.46], [2.8, 4.83, 15.975], [7.094, 7.315, 18.998], [1.466, 9.811, 17.924]]}, "run_times": ["melt and quench of 2 cells with the learned potential PET-MAD, 64 runs (166 atoms): 2,154 to 5,784 s each on 4 vCPUs (AMD EPYC, Intel Xeon).", "r²SCAN relaxation, 128 runs (166 atoms): 105 to 1,331 s each on 16 vCPUs (AMD EPYC, Intel Xeon).", "HSE06 single point, 4 runs (166 atoms): 448 to 877 s each on 16 vCPUs (AMD EPYC, Intel Xeon)."]}